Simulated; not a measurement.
{"formula": "Ba3LaCd4", "space_group": "P4/mmm", "property": "magnetic ground state among collinear orders", "method": {"name": "r²SCAN", "program": "dft", "known_error": "On metals with no moment on V to Ni or in an f shell in our tests, it told rightly whether a magnet has a net moment or is an antiferromagnet in 4 of 7, gave moments to 7 of 18 that have no magnetic order, and made weak magnets' moments several times too large. Its competing phases and elements may have used any of our builds. Put on one zero, their energies agreed within 0.13 meV per atom in nine of ten, but about one magnetic run in fifty ended in another state."}, "notes": ["The moments are spins alone, and a site's is that within a sphere whose radius is about 0.4 of its atom's shortest bond."], "caution": "Some of these results are doubtful; see the notes after them.", "values": {"magnetic_order": "ferromagnetic", "kind_of_order_is_decided_in_this_method": false, "net_moment_μB_per_formula_unit": 0.26, "magnetisation_T": 0.011, "site_moments_μB": {"La": 0.12}, "spin_polarisation_at_fermi_level_percent": -2, "list_of_orders": [{"order": "parallel spins", "energy_meV_per_magnetic_atom": 0}, {"order": "no moments", "energy_meV_per_magnetic_atom": 14.3}]}, "structure": {"cell": {"a": 4.141, "c": 16.711}, "sites": [["Ba", "1a", 0, 0, 0], ["Ba", "2g", 0, 0, 0.2593], ["La", "1b", 0, 0, 0.5], ["Cd", "2h", 0.5, 0.5, 0.1277], ["Cd", "2h", 0.5, 0.5, 0.3966]], "relaxed_in": "r²SCAN", "starting_structure": "a calculated one from the Alexandria database"}, "ground_state": {"method": "r²SCAN", "program": "dft", "energy_above_hull_meV_per_atom": 5}, "notes_on_the_results": {"notes": ["By their coarse meshes of k-points, the list's energies can be several meV off.", "The polarisation is averaged over about 0.1 eV, and is negative since it favours the minority spin.", "The magnetic order is undecided, since a rougher run with opposed spins, which are slight within the atomic spheres, ended near or below parallel spins and wasn't followed up. The values are for the lowest of the other states. DFT often gives a metal weak moments that the real one lacks, so this one's may not be real.", "No state is clearly lower than this one, of those found from five collinear starts. The list's distances and energies, per La, are from rougher runs with fewer k-points, on the structure relaxed from parallel spins. With the two compared states relaxed and with the full k-points, the best other state lies 10.2 meV per La higher. One rougher run, whose opposed spins are slight within the atomic spheres, ended 0.2 meV per La below parallel spins, and isn't counted among the other states. So parallel spins may lead by less or not at all."]}}